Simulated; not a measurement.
{"formula": "La5MgIr3O16", "space_group": "P-1", "property": "magnetic ground state among collinear orders", "method": {"name": "r²SCAN", "program": "dft", "known_error": "On insulators without a U in our tests, it told rightly whether a magnet has a net moment or is an antiferromagnet in 124 of 135, missed measured ordered moments by 0.4 μB on average, and gave an order to 9 of 22 that really have none. Its competing phases and elements may have used one too. Put on one zero, their energies agreed within 0.13 meV per atom in nine of ten, but about one magnetic run in fifty ended in another state."}, "notes": ["The moments are spins alone, and a site's is that within a sphere whose radius is about 0.4 of its atom's shortest bond. That holds only a third to three quarters of a 4d or 5d ion's spin.", "A label such as Ir1 counts that element's sites, in the structure's order."], "caution": "Some of these results are doubtful; see the notes after them.", "values": {"magnetic_order": "antiferromagnetic", "kind_of_order_is_decided_in_this_method": true, "net_moment_μB_per_formula_unit": 0.0, "site_moments_μB": {"Ir1": [0.77, -0.77], "Ir2": [0.39, -0.39], "O1": [0.25, -0.25], "O2": [0.04, -0.04], "O3": [0.1, -0.1], "O5": [0.04, -0.04], "O6": [0.1, -0.1], "O7": [0.07, -0.07]}, "list_of_orders": [{"order": "the ground state's order (spins opposed in none of the Ir2–Ir2 pairs at 2.45 Å, all at 5.47 Å and none of the Ir1–Ir2 pairs at 5.49 Å)", "energy_meV_per_magnetic_atom": -4.5}, {"order": "spins opposed in none of the Ir2–Ir2 pairs at 2.45 Å, none at 5.47 Å and all of the Ir1–Ir2 pairs at 5.49 Å", "energy_meV_per_magnetic_atom": -3.8}, {"order": "spins opposed in none of the Ir2–Ir2 pairs at 2.45 Å, half at 5.47 Å and none of the Ir1–Ir2 pairs at 5.49 Å", "energy_meV_per_magnetic_atom": -2.7}, {"order": "parallel spins", "energy_meV_per_magnetic_atom": 0}, {"order": "spins opposed in all of the Ir2–Ir2 pairs at 2.45 Å, half at 5.47 Å and none of the Ir1–Ir2 pairs at 5.49 Å (0.2 to 0.8 μB on Ir)", "energy_meV_per_magnetic_atom": 51}]}, "structure": {"cell": {"a": 5.665, "b": 5.68, "c": 9.987, "alpha": 93.99, "beta": 93.48, "gamma": 91.37}, "sites": [["La", "1a", 0, 0, 0], ["La", "2i", 0.0317, 0.5101, 0.7026], ["La", "2i", 0.4849, 0.9733, 0.2997], ["Mg", "1h", 0.5, 0.5, 0.5], ["Ir", "1b", 0, 0, 0.5], ["Ir", "2i", 0.4476, 0.4474, 0.1117], ["O", "2i", 0.071, 0.0726, 0.6866], ["O", "2i", 0.1961, 0.289, 0.4678], ["O", "2i", 0.2077, 0.6933, 0.1338], ["O", "2i", 0.2287, 0.2236, 0.178], ["O", "2i", 0.2915, 0.8017, 0.4986], ["O", "2i", 0.2988, 0.7842, 0.8652], ["O", "2i", 0.3187, 0.3112, 0.932], ["O", "2i", 0.4641, 0.461, 0.699]], "relaxed_in": "r²SCAN", "starting_structure": "a guess, made by putting other elements into another crystal's structure, and relaxing or resizing it with learned potentials"}, "ground_state": {"method": "r²SCAN", "program": "dft", "energy_above_hull_meV_per_atom": 0}, "notes_on_the_results": {"notes": ["By their coarse meshes of k-points, the list's energies can be several meV off.", "Spins are parallel out to 2.45 Å, and opposed in all of the Ir2–Ir2 pairs at 5.47 Å and in none of the Ir1–Ir2 pairs at 5.49 Å. The spins form alternating (1 −1 0) layers, 4.1 Å apart.", "This is the lowest state found from 19 collinear starts. The list's distances and energies, per Ir, are from rougher runs with fewer k-points, on the structure relaxed from parallel spins. With the two compared states relaxed and with the full k-points, this state lies 6.9 meV per Ir below parallel spins. The list leaves out further states, from −1.5 up.", "Its bands and formation energy have no values with spin–orbit coupling, since the run with it ended with other moments than the run without, which may or may not be the coupling's doing.", "The sizes of their spin moments in μB with the coupling, and in brackets without it, are: Ir 0.01 to 0.33 (0.39 to 0.77), O 0.05 (0.01 to 0.25).", "Without a U, the gap in r²SCAN of a compound with moments on an open d shell can be several times too narrow.", "The ground state leaves out spin–orbit coupling, which is strong on Ir, and can change or remove the moments, and with them the order and any gap.", "By the formula's charges, its Ir has four 5d electrons, and in an octahedron spin–orbit coupling usually leaves such an ion with no moment (J = 0). So the real crystal may well have no moments on Ir, and no order of them. In our tests K₂OsBr₆ and Ba₂YIrO₆ kept their moments even with the coupling, though both are really non-magnetic (Warzanowski et al., doi:10.1103/PhysRevB.108.125120, 2023; and Hammerath et al., arXiv:1707.06027, 2017)."]}}